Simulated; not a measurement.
{"formula": "NaPmMgBr6", "space_group": "P-31c", "property": "effective masses", "method": {"name": "r²SCAN+rVV10 without spin–orbit coupling or phonons, as the bare bands' conductivity masses, averaged over each edge's carriers at 300 K", "program": "Our DFT code and BoltzTraP2 26.3.1", "known_error": "We have no test with 4f electrons in the core, and in our tests against HSE06 with spin–orbit coupling, r²SCAN's mean masses were 8% off for the electrons of 12 semiconductors and 13% off for the holes of nine, which were mostly too light."}, "notes": ["A carrier's mass is the harmonic mean over directions.", "The distance to the next band is the least at one k-point, among the states within 0.1 eV of the edge.", "Real 4f levels, which are left out, can lie within the gap, and then take the place of a band edge.", "Coordinates of k are in the reciprocal axes of the conventional cell.", "The remaining notes are on the crystal's structure and ground state.", "Pm is calculated as trivalent, with its 4f electrons held in the core, so their moment and levels are left out. Its PAW file is pslibrary's, regenerated with an added f projector that was set by agreement with VASP.", "The gap in r²SCAN+rVV10 is usually too narrow, but the 4f levels that are left out, above all Pr's and Tb's, can really lie inside a wide gap, and make the real one narrower still."], "structure": {"cell": {"a": 7.035, "c": 12.82}, "sites": [["Na", "2b", 0, 0, 0], ["Pm", "2c", "1/3", "2/3", 0.25], ["Mg", "2d", "2/3", "1/3", 0.25], ["Br", "12i", 0.021, 0.361, 0.6278]], "relaxed_in": "r²SCAN+rVV10", "starting_structure": "a calculated one from the Alexandria database"}, "values": {"electron_mass_mₑ": 2.3, "electron_masses_by_direction_mₑ": {"in the ab plane": 1.6, "along c": 20}, "electron_density_of_states_mass_mₑ": 6.7, "effective_density_of_conduction_states_at_300_K_per_cm3": 4.4e+20, "conduction_bottom_at": "near k = (0.67, −0.33, 0.17)", "distance_to_the_next_conduction_band_eV": 0.0, "hole_mass_mₑ": 2.1, "hole_masses_by_direction_mₑ": {"in the ab plane": 9.9, "along c": 0.8}, "hole_density_of_states_mass_mₑ": 3.8, "effective_density_of_valence_states_at_300_K_per_cm3": 1.8e+20, "valence_top_at": "Γ", "distance_to_the_next_valence_band_eV": 0.03}, "ground_state": {"method": "r²SCAN+rVV10", "program": "our DFT code", "energy_above_hull_meV_per_atom": 38, "magnetic_order_without_4f_moments": "none"}, "notes_on_the_results": {"notes": ["Two bands meet at the conduction bottom, to within 5 meV."]}, "run_times": {"this_property": ["Our DFT code, r²SCAN+rVV10 single point with band energies, 5 runs (18 atoms, 32 k-points): from 5 s (bands at 24 k-points) to 25 s (bands at 320 k-points) on 16 vCPUs (AMD EPYC), summing to 72 s.", "Our DFT code, r²SCAN+rVV10 single point with band energies (18 atoms, 32 k-points, bands at 1 k-point): 7 s on 4 vCPUs (AMD EPYC).", "BoltzTraP2, band interpolation and Boltzmann transport (18 atoms, 16 bands, 275 irreducible k-points): 5 s on 4 vCPUs (AMD EPYC).", "Together these used 20 vCPU-minutes."]}}